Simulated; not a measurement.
{"formula": "Th2Cu", "space_group": "I4/mcm", "property": "orbital make-up of the electronic states", "method": {"name": "r²SCAN, with Löwdin's projections of the states", "program": "our DFT code", "known_error": "In our tests on 61 crystals, our DFT code and VASP agreed within 0.05 eV on a centre and 1 point on a share nine times in ten, but another choice of orbitals often changes a share by 10 to 60% of itself, and typically moves a centre by 0.1 eV, or by 0.3 for an early metal's d and 0.7 for a metal's p."}, "notes": ["Our DFT code projects the states on free atoms' orbitals, made orthogonal by Löwdin's method, and our own script averages over energy, so counts and shares are approximate.", "A shell's centre is the mean energy of the middle 80% of its filled states, over all its element's atoms, and its marks are the means around their 10% and 90% points. Its count includes its share of the bonds, so a formally empty shell has one too.", "Energies are from the Fermi level, and states are counted down to −12 eV, or −17 for Th 6d. A shell may have gaps between its marks, so its centre is a mean and needn't be a level. Weight in a distant band can pull a mark far out, and the centre too.", "Densities of states are of both spins, and are converged to about 5%, except beside narrow peaks and in dips. Those at the Fermi level are averaged over about 0.1 eV, so beside a steep edge they take in its tail.", "The rest of the states lies in shells that aren't named, such as most elements' outer s, or in no orbital, as between the atoms. Most metals' empty p shells aren't projected on, so their neighbours' counts and shares take in part of that weight.", "The d shell of Th is wide enough to take in part of the neighbours' states, so its weight in the filled states and at the Fermi level can be too high.", "The f shell of Th is empty in the free atom, so its count is mixed in from other states, and its weight in the filled states and at the Fermi level depends much on the projection.", "These states are calculated without spin–orbit coupling, which would split Th 5f and Th 6d."], "caution": "The crystal's structure or ground state is in some doubt; see the notes after the results.", "values": {"filled_shells": {"Th 6d": {"electrons_per_atom": 3.0, "centre_eV": -1.56, "lower_mark_eV": -3.9, "upper_mark_eV": -0.3}, "Th 5f": {"electrons_per_atom": 0.4, "centre_eV": -1.05, "lower_mark_eV": -3.4, "upper_mark_eV": -0.1}, "Cu 3d": {"electrons_per_atom": 9.6, "centre_eV": -3.43, "lower_mark_eV": -3.8, "upper_mark_eV": -2.7}}, "states_at_the_fermi_level_per_eV_per_atom": 1.1, "mean_states_per_eV_per_atom_in_ranges_from_the_fermi_level": {"−1.5 to 0 eV": 1.09, "−0.3 to 0 eV": 1.08, "0 to 0.3 eV": 1.07, "0 to 1.5 eV": 1.23}, "shares_at_the_fermi_level_percent": {"Th 6d": 60, "Th 5f": 22, "Cu 3d": 4, "the rest": 13}, "states_at_the_fermi_level_per_eV_per_atom_of_its_element": {"Th 6d": 1.0, "Th 5f": 0.37, "Cu 3d": 0.13}}, "structure": {"cell": {"a": 7.317, "c": 5.707}, "sites": [["Th", "8h", 0.1609, 0.6609, 0], ["Cu", "4a", 0, 0, 0.25]], "relaxed_in": "r²SCAN", "starting_structure": "a measured one from the Crystallography Open Database"}, "ground_state": {"method": "r²SCAN", "program": "our DFT code", "energy_above_hull_meV_per_atom": 11, "magnetic_order": "none"}, "notes_on_the_results": {"notes": ["Within 1.5 eV of the Fermi level the density of states, per eV and atom and averaged over about 0.1 eV, is highest (1.57) at the upper end of that range. Within 1.5 eV of the Fermi level it is lowest (0.71) at the lower end of that range.", "The remaining notes are on the crystal's structure and ground state.", "Learned potentials relaxed some other structures of this formula and put them higher, and DFT didn't calculate them, so one may still be lower."]}, "run_times": {"this_property": ["Our DFT code, r²SCAN single point with density of states (6 atoms, 8×8×8 k-mesh, 15×15×15 k-mesh for the density of states): 19 s on 16 vCPUs (AMD EPYC)."]}}